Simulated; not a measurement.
{"formula": "Ni2SiO4", "space_group": "Fd-3m", "property": "relaxed structure and ground state", "method": {"name": "LDA", "program": "dft", "in_general": "The crystal is relaxed with density functional theory in a plane-wave PAW code, using LDA, the local density approximation, with spin. DFT starts from a learned potential's guess (PET-MAD or PET-OMat) where that lies near the starting structure, and from the starting structure too where the guess goes far. A few collinear magnetic orders are tried wherever a moment survives, and the relaxation keeps the starting symmetry unless such an order lowers it. All this is at 0 K, for perfectly ordered crystals, without zero-point energy, spin–orbit coupling, a Hubbard U or long-range dispersion forces.", "caveats": ["Its PAW files were made for PBE, and in tests two programs' LDA formation energies typically differed by 0.01 eV per atom, and by 0.02 in oxides."]}, "values": {"volume_Å3_per_atom": 8.88, "density_g_per_cm3": 5.59, "formation_energy_eV_per_atom": -1.742, "band_gap_eV": 0.78, "least_direct_gap_eV": 0.86, "magnetic_order": "antiferromagnetic", "net_spin_moment_μB_per_formula_unit": 0.0, "largest_atomic_spin_moment_μB": 1.48}, "structure": {"origin_choice": 2, "cell": {"a": 7.923}, "sites": [["Ni", "16c", 0, 0, 0], ["Si", "8b", 0.375, 0.375, 0.375], ["O", "32e", 0.2547, 0.2547, 0.2547]], "relaxed_in": "LDA", "starting_structure": "a measured one from the Crystallography Open Database", "before_relaxation": {"space_group": "Fd-3m", "origin_choice": 2, "cell": {"a": 8.045}, "sites": [["Ni", "16c", 0, 0, 0], ["Si", "8b", 0.375, 0.375, 0.375], ["O", "32e", 0.2561, 0.2561, 0.2561]]}}, "measured": ["Measured at 293 K: a = 8.045 Å (Yamanaka, Physics and Chemistry of Minerals, 1986; COD 9005817). That crystal was made under high pressure. The relaxed volume is 4.5% smaller. In the measured cell, the relaxed fractional coordinates put every atom within 0.02 Å of its measured place."], "notes_on_the_results": {"notes": ["Relaxed Ni₂SiO₄: space group Fd-3m, 14 atoms in the primitive cell, 8.88 Å³ per atom, 5.59 g/cm³", "Neighbours: Ni has 6 O at 2.02 Å [NiO₆ octahedron]. Si has 4 O at 1.65 Å [SiO₄ tetrahedron]. O has 1 Si at 1.65 Å and 3 Ni at 2.02 Å. The shortest Ni–Ni distance is 2.80 Å, Ni–Si 3.28 Å and Si–Si 3.43 Å.", "Formation energy: −1.742 eV per atom, from ferromagnetic fcc Ni (space group Fm-3m), Si (space group Fd-3m) and O₂ molecules.", "Magnetism: antiferromagnetic, with no net moment. Spins are opposed in 1/3 of the Ni–Ni pairs at 2.80 Å. The spins form (100) layers 2.0 Å apart, two up and two down. The moments within atomic spheres, whose radii are about 0.4 of each atom's shortest bond and so grow with it, are Ni ±1.48; O ±0.16 and ±0.06 μB.", "This is the lowest state found from seven collinear starts. On the structure relaxed from parallel spins, rougher runs with fewer k-points give the states these energies in meV per Ni, by the share of Ni–Ni pairs that are opposed: this order (1/3 at 2.80 Å and 2/3 at 4.86 Å), −21; 1/4 at 2.80 Å and half at 4.86 Å, −14.2; 2/3 at 2.80 Å and 1/3 at 4.86 Å, −9.2; parallel, 0. With each relaxed and with the full k-points, this state lies 22 meV per Ni below parallel spins. The list leaves out further states, from +21 up.", "This order strains the crystal by up to 0.3%, which is averaged out in the structure above.", "Band gap (LDA): 0.78 eV, indirect. The least direct gap is 0.86 eV. That is in the zone of the magnetic cell, which is twice as large as the crystal's primitive cell and folds its bands."]}, "run_times": {"this_calculation": ["LDA single point, 12 runs: from 3 s (14 atoms, 4×4×4 k-mesh, spin-polarised) to 10 s (28 atoms, 64 k-points, spin-polarised, light settings) on 4 vCPUs (AMD EPYC), summing to 68 s.", "LDA single point (28 atoms, 216 k-points, spin-polarised): 17 s on 16 vCPUs (Intel Xeon).", "LDA relaxation (14 atoms, 6×6×6 k-mesh, spin-polarised, 6 steps): 7 s on 4 vCPUs (AMD EPYC).", "LDA relaxation (28 atoms, 216 k-points, spin-polarised, 5 steps): 34 s on 16 vCPUs (Intel Xeon).", "LDA single point with band energies, 2 runs (28 atoms, 216 k-points, spin-polarised): 19 s (bands at 6 k-points) and 81 s (bands at 79 k-points) on 16 vCPUs.", "Together these used 45 vCPU-minutes."]}}